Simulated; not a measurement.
{"formula": "Cu2HgSiS4", "space_group": "Pmn2_1", "property": "point defect", "of": {"defect": "Al on Si's site"}, "method": {"name": "r²SCAN supercell at one k-point, searched from several starting structures in PBEsol, corrected for its size, and set against HSE06's band edges", "program": "VASP 6.6.1, with our DFT code for the band edges and the permittivity, and pydefect 0.10.1 for the correction", "known_error": "Twenty-four acceptors' levels were 0.26 eV from measured ones on average, and mostly too deep; formation energies were 0.5 eV off for Schottky and Frenkel pairs, nearly all in halides, and a like calculation of neutral oxygen vacancies was 0.8 eV off."}, "notes": ["Charges from +1 to −1 were calculated, in a supercell of 64 atoms whose images lie 11.8 Å apart. There, at one mean-value k-point, away from Γ, VASP relaxed six defect structures with PBEsol, and then, with r²SCAN, the best at each charge that the defect held. A relaxation stops, often at its first step in the second functional, once it is predicted to gain under 4 meV more in the first or 8 meV in the second, and that gain is counted. One that runs out of steps may have up to 50 meV left. The size correction (after Kumagai and Oba) uses a static permittivity of 10.2 to 15.0 by axis.", "Only the nearest neighbours are listed, so longer bonds may be left out.", "The remaining notes are on the crystal's structure and ground state.", "r²SCAN puts Cu's and Ag's filled d levels too high, so such a compound's gap is typically 0.6 to 1.1 eV too narrow, and can close."], "structure": {"cell": {"a": 7.609, "b": 6.447, "c": 6.266}, "sites": [["Cu", "4b", 0.2489, 0.1734, 0], ["Hg", "2a", 0, 0.3478, 0.4948], ["Si", "2a", 0, 0.6813, 0.0055], ["S", "2a", 0, 0.3576, 0.0893], ["S", "2a", 0, 0.7116, 0.6647], ["S", "4b", 0.2228, 0.8407, 0.1362]], "relaxed_in": "r²SCAN", "starting_structure": "a calculated one from the Materials Project"}, "values": {"host_band_gap_eV": 1.64, "stable_charges": [0, -1], "transition_levels": [{"charges": "0/-1", "above_valence_band_eV": 0.07, "below_conduction_band_eV": 1.57, "kind": "shallow acceptor"}], "formation_energy_with_fermi_level_at_valence_band_top_eV": {"0": 1.1, "-1": 1.17}, "formation_energy_with_fermi_level_in_mid_gap_eV": 0.35, "growth_for_these_energies": {"favours_the_defect": "most", "chemical_potentials_from_elements_at_0_K_eV": {"Al": -2.59, "Si": -1.36}, "in_equilibrium_with": ["solid HgS from the Materials Project", "solid Cu₃SiS₄ from Alexandria", "solid CuAlS₂ from the Materials Project"]}}, "ground_state": {"method": "r²SCAN", "program": "our DFT code", "energy_above_hull_meV_per_atom": 0, "magnetic_order": "none"}, "notes_on_the_results": {"notes": ["Aligned by the mean electrostatic potential, HSE06's valence-band top lies 0.72 eV below r²SCAN's, and its conduction-band bottom 0.17 eV above r²SCAN's, whose gap is 0.75 eV with the supercell's settings. These values leave out spin–orbit coupling, which hardly changes the ground state's gap. Unless it is said below, a deep level stays put while those edges move, so its depth changes by that edge's shift.", "The level (0/−1) is shallow: no deeper state of its hole was found by a search that began in PBEsol, and a hydrogen-like model with a calculated band mass of 0.73 free-electron masses binds it by roughly 0.065 eV.", "At a charge of −1, it has 4 S at 2.24 Å, where Si had 4 S at 2.15 Å.", "With the Fermi level less than 0.47 eV below the conduction-band bottom its energy is below zero, so it would form until it had pushed the Fermi level back."]}, "run_times": {"this_property": ["Our DFT code, r²SCAN single point (16 atoms, 36 k-points): 13 s on 4 vCPUs (AMD EPYC).", "Our DFT code, HSE06 single point with band energies (16 atoms, 54 k-points, bands at 2 k-points): 2.4 min on 16 vCPUs (AMD EPYC).", "Our DFT code, r²SCAN single point with band energies (16 atoms, 64 k-points, bands at 4 k-points): 13 s on 4 vCPUs (AMD EPYC).", "Our DFT code, r²SCAN DFPT Γ-point phonons, permittivity and Born charges with their ground state (16 atoms, 120 k-points, 504-point k-mesh for the density and further k-points of its own for the field's response): 3.1 min on 16 vCPUs (AMD EPYC).", "pydefect, finite-size charge corrections, 5 runs: 2 s each on 4 vCPUs (Intel Xeon), summing to 10 s.", "Its runs, timed or not, include those on the perfect crystal, and any on an element, but not those behind its hull of competing phases."]}}